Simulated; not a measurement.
{"title": "an adsorbed WCl₄ taking Cl from the terrace, and leaving as WCl₅, on W(110) with 4 Cl on the cell's terrace", "sort": "a metal adatom's uptake of a ligand, and its desorption", "process": "chemical etching, by neutral molecules or atoms in a vacuum, with no ions, light or solvent", "equation": "*WCl₄ + *Cl → WCl₅(g)", "notation": "A star marks an atom or group that is bound to the metal, and (g) one molecule in the gas. The adatom is written with every ligand that touches it, whether or not that also touches the terrace.", "surface": "W(110), with one W adatom as *WCl₄, and 4 further Cl on the terrace in each cell (3.5 per nm²). A learned potential relaxed 240 arrangements, and DFT 3 of the lowest that have just those ligands on the adatom, a further Cl near it and a whole terrace. The lowest that kept those ligands and the terrace in DFT began the search for paths. But the energies count from a form that r²SCAN+rVV10 puts about 0.12 eV lower. It came from a later check, which compared the minima that DFT had already met with any new ones that a learned potential proposed and DFT relaxed, with the further Cl at any distance. Another may be lower still.", "series": [{"series": "A metal's adatom takes a ligand from the terrace and desorbs (the element that it takes: Cl; the atoms of that element that it already has: 4; its other ligands, which are O atoms: 0; the atoms of that element on the cell's terrace: 4)", "what_changes": "the metal and its face", "here": "W on W(110)"}, {"series": "A metal's adatom takes a ligand from the terrace and desorbs (the metal and its face: W on W(110); the atoms of that element that it already has: 4; its other ligands, which are O atoms: 0; the atoms of that element on the cell's terrace: 4)", "what_changes": "the element that it takes", "here": "Cl"}, {"series": "A metal's adatom takes a ligand from the terrace and desorbs (the metal and its face: W on W(110); the element that it takes: Cl; its other ligands, which are O atoms: 0; the atoms of that element on the cell's terrace: 4)", "what_changes": "the atoms of that element that it already has", "here": 4}, {"series": "A metal's adatom takes a ligand from the terrace and desorbs (the metal and its face: W on W(110); the element that it takes: Cl; the atoms of that element that it already has: 4; its other ligands, which are O atoms: 0)", "what_changes": "the atoms of that element on the cell's terrace", "here": 4}], "method": {"slab": "The slab was cut from the bulk crystal, with 4 atomic layers. The lowest 2 are held at the bulk's places. For this record DFT relaxed all but the 32 held atoms of the slab's 73 (W₆₅Cl₈), in a periodic cell of 10.95 by 10.95 Å at 109° (1.13 nm²) that is 25 Å high.", "dft": "Plane-wave PAW DFT, with a cutoff of 510 eV (around which the plane waves fade out), a 3×3 mesh of k-points centred on Γ, Gaussian smearing of 0.2 eV and a dipole correction. Each gas is one molecule in a box, at the same cutoff. Structures were converged on r²SCAN+rVV10's own forces, to 0.03 eV/Å unless a doubt says otherwise, by our optimiser, in which a learned potential only chooses the next point. Each energy is then a single point with a search for lower electronic states, magnetic ones included. The values in rev-vdW-DF2 and RPBE are such single points on r²SCAN+rVV10's structures, and not those methods' own minima or saddles. RPBE has no dispersion term, so can put a state that dispersion binds, as it does a large adsorbed molecule, far too high.", "search": "Paths were searched with the potential PET-MAD (PET-MAD-S 1.6, learned from r²SCAN without spin), with D3(BJ) added. From 4 choices of reacting atoms it relaxed 380 poses with the bonds half made, tried to climb from 6 of them to saddles, and drove the bonds from 104 other starts, and found 4 paths, repeats included. The choices were of these sorts: with Cl pulled along the terrace; with Cl pulled off the terrace. 2 of the lowest paths were then tried in DFT. The record gives the lowest, preferring those without side reactions. Each saddle has a negative curvature in DFT, and was followed down on both sides. A lower path, or another reaction altogether, may exist. Beside those counts, a second search from 40 new starts, with another learned potential, offered DFT no further path. A further search with the first potential set a terrace's Cl down all around the group, and pulled it in from 5 places where it came to rest. That gave no path, or none that looked clearly better, for DFT to follow. The path leaves out a move of over 1 Å on the terrace. So a learned potential tried 347 hops, turns and uptakes, in search of a whole route, with any minima that the terrace's symmetry or an exchange of like atoms relates taken as one. DFT sized 3 routes, by a few steps of relaxation at new minima, and across the proposed modes of new saddles.", "zero_point_terms": "They are harmonic, from the vibrations of 9 atoms at and around the reacting bonds, with all the others held.", "warnings": "The optimiser's points go through the program's interface for dynamics, which can warn of a trajectory's energy whenever the search jumps to an unrelated structure. A real change of electronic state at a given structure shows against its single point, and is then listed as a doubt."}, "known_errors": ["This sort of step hasn't been checked against measurements. In a related check of 14 measured bonds of H, O, Cl and I atoms to metals, r²SCAN+rVV10 overbound by a mean 12% (28% in the four with a halogen), where RPBE erred by 5%.", "In 25 such steps whose site and path were searched again, from other seeds and harder, the barrier moved by a mean 0.09 eV (16%). It fell by 0.1 to 0.2 eV in four, and rose by 0.1 to 0.5 eV in six. ", "Energies are electronic ones, extrapolated to no smearing, with no zero-point, thermal or entropy terms and no spin–orbit coupling. They hold for this slab and coverage, and the slab's size wasn't varied for this case.", "The adatom stands for one that a step edge, an ion or earlier etching has supplied, and the cost of making it isn't included. Real metals often etch through a thicker reacted layer, or as dimers and trimers, which weren't calculated."], "doubts": ["The leaving molecule has an open shell, for which semilocal DFT without spin–orbit coupling is less sure. That bears only on the energies to the gas."], "reacting_bonds": {"mechanism_searched": "The adatom binds one more Cl, which may also stay bound to the terrace. The path ends at the adsorbed WCl₅, if that has a minimum, and the desorption is then given only as an energy.", "bonds_to_form": ["W65–Cl71"], "bonds_free_to_break_or_stay": ["W60–Cl71", "W59–Cl71"]}, "outcome": "Two saddles were found on the path. The step's largest rise is from the surface before the step to the products apart. The barrier counts from before a move of 1.1 Å to the path's start, whose own saddle wasn't located. At the path's end the new ligand is on 1 terrace atom.", "values": [{"quantity": "barrier", "definition": "The energy of saddle 2 less that of the surface before the step. It's the path's largest rise from a minimum to a later saddle. The path itself starts 0.05 eV above the latter, and no saddle between those two was converged.", "eV": {"r²SCAN+rVV10": 1.04, "rev-vdW-DF2": 1.0, "RPBE": 0.88}, "agreement": "The slab's 2 methods with dispersion span 0.04 eV, or 4% of r²SCAN+rVV10's value.", "zero_point_term_to_add_eV": {"r²SCAN+rVV10": -0.01}}, {"quantity": "largest rise", "definition": "Each method's own largest rise from one state to a later one, between the reactants and the products, among the states that it calculated. In r²SCAN+rVV10 it's from the surface before the step to the products apart.", "eV": {"r²SCAN+rVV10": 6.99, "rev-vdW-DF2": 6.45, "RPBE": 4.08}, "agreement": "The slab's 2 methods with dispersion span 0.54 eV, or 8% of r²SCAN+rVV10's value.", "zero_point_term_to_add_eV": {"r²SCAN+rVV10": -0.04}}, {"quantity": "reaction energy", "definition": "The energy of the products apart less that of the surface before the step. It's negative where the step releases energy. The surface after is the lowest of 3 relaxed forms.", "eV": {"r²SCAN+rVV10": 6.99, "rev-vdW-DF2": 6.45, "RPBE": 4.08}, "agreement": "The slab's 2 methods with dispersion agree on the sign, and span 0.54 eV, or 8% of r²SCAN+rVV10's value. RPBE, without dispersion, has the same sign as r²SCAN+rVV10.", "zero_point_term_to_add_eV": {"r²SCAN+rVV10": -0.04}}, {"quantity": "reaction energy before anything leaves", "definition": "The energy of the path's end less that of the surface before the step. The path's end may not be the adsorbed product's lowest form.", "eV": {"r²SCAN+rVV10": 0.98, "rev-vdW-DF2": 0.96, "RPBE": 0.88}, "agreement": "The slab's 2 methods with dispersion agree on the sign, and span 0.02 eV, or 2% of r²SCAN+rVV10's value. RPBE, without dispersion, has the same sign as r²SCAN+rVV10.", "zero_point_term_to_add_eV": {"r²SCAN+rVV10": 0.0}}, {"quantity": "desorption energy of what leaves", "definition": "The energy of the products apart less that of the path's end. It includes the surface's relaxation afterwards, and no barrier to it was searched for. The path's end may not be the adsorbed product's lowest form.", "eV": {"r²SCAN+rVV10": 6.01, "rev-vdW-DF2": 5.49, "RPBE": 3.21}, "agreement": "The slab's 2 methods with dispersion agree on the sign, and span 0.52 eV, or 9% of r²SCAN+rVV10's value. RPBE, without dispersion, has the same sign as r²SCAN+rVV10.", "zero_point_term_to_add_eV": {"r²SCAN+rVV10": -0.04}}, {"quantity": "reaction energy to the lowest adsorbed product found", "definition": "The energy of the lowest adsorbed product found, less that of the surface before the step. It came from a later check, which compared the minima that DFT had already met with any new ones that a learned potential proposed and DFT relaxed. No path to it is given. In it the adatom is on 3 terrace atoms, and has Cl at 2.38 Å (clear of the terrace), Cl at 2.39 Å (on 1 terrace atom), Cl at 2.44 Å (on 1 terrace atom), Cl at 2.45 Å (on 1 terrace atom) and Cl at 2.55 Å (on 2 terrace atoms).", "eV": {"r²SCAN+rVV10": 0.81, "rev-vdW-DF2": 0.77, "RPBE": 0.72}, "agreement": "The slab's 2 methods with dispersion agree on the sign, and span 0.04 eV, or 5% of r²SCAN+rVV10's value. RPBE, without dispersion, has the same sign as r²SCAN+rVV10."}, {"quantity": "desorption energy from the lowest adsorbed product found", "definition": "The energy of the products apart less that of this adsorbed product. No barrier to it was searched for.", "eV": {"r²SCAN+rVV10": 6.17, "rev-vdW-DF2": 5.69, "RPBE": 3.37}, "agreement": "The slab's 2 methods with dispersion agree on the sign, and span 0.48 eV, or 8% of r²SCAN+rVV10's value. RPBE, without dispersion, has the same sign as r²SCAN+rVV10."}], "rate_constants": {"about": "log₁₀ of rates in s⁻¹ over one saddle at one site, by harmonic transition-state theory. Each takes its method's energies, and r²SCAN+rVV10's quantum vibrations of the atoms that the zero-point terms cover, with those under 50 cm⁻¹ raised to that. The spread is that of the methods with dispersion. It isn't the whole error, since tunnelling, other paths, anharmonic motion and the other atoms' entropy are left out. None is given where a barrier is too low for the theory, or from a molecule that the method binds by under 3kT. They haven't been checked against measurements, and aren't rates of growth or etching.", "tables": [{"of": "From the surface before the step over saddle 2. The products lie above this saddle, so the whole step can be far slower.", "rates": [{"celsius": 25, "log10_per_second": {"r²SCAN+rVV10": -4.9, "rev-vdW-DF2": -4.2, "RPBE": -2.3}, "spread_in_decades": 0.7}, {"celsius": 250, "log10_per_second": {"r²SCAN+rVV10": 2.6, "rev-vdW-DF2": 3.0, "RPBE": 4.1}, "spread_in_decades": 0.4}, {"celsius": 600, "log10_per_second": {"r²SCAN+rVV10": 6.6, "rev-vdW-DF2": 6.9, "RPBE": 7.5}, "spread_in_decades": 0.3}]}]}, "notes": ["Where two minima follow each other on the path, the saddle between them wasn't located. They can differ in conformation or in bonding.", "In the surface after the step the other adsorbed Cl atoms are in the lowest arrangement that was relaxed for this record, so the energies to the gas include their rearranging."], "states": {"about": "All of these are r²SCAN+rVV10's, unless a key names another method. An atom's number is its place in the cell, and a bonded neighbour is any atom within about 1.3 times the sum of the covalent radii, which at a saddle can be a mere contact. Energies count from the surface before the step, with any arriving gas far away. An imaginary wavenumber is from DFT's curvature along a direction that the optimiser's model gave, so its size is a lower limit. Atoms' moments are Hirshfeld's. Where a molecule has no bound empty level, its LUMO is a state of its box. A d band's centre is taken from 10 eV below the Fermi level to 5 eV above. The dipole is the whole cell's, and is positive where its positive end is on top.", "in_order": [{"state": "the surface before the step", "is": "a minimum", "energy_eV": 0.0, "lengths_Å": {"W65–Cl71": 5.31, "W60–Cl71": 2.5, "W59–Cl71": 2.58}, "bonded_neighbours_Å": {"W59": "Cl71 2.58, Cl72 2.60, 10 W at 2.68 to 3.21", "W60": "Cl71 2.50, 10 W at 2.60 to 3.16", "W65": "Cl67 2.29, Cl68 2.40, Cl69 2.41, Cl66 2.42, W50 2.56, W61 2.93, W62 2.97, W49 3.11", "Cl71": "W60 2.50, W64 2.56, W59 2.58"}, "bader_charges_e": {"W59": 0.24, "W60": 0.17, "W65": 1.13, "Cl71": -0.62}, "moments_muB": {"cell": 0.29, "W59": 0.01, "W60": 0.0, "W65": 0.31, "Cl71": 0.0}, "work_function_eV": 4.72, "d_band_centres_from_the_fermi_level_eV": {"W59": -0.46, "W60": -0.34, "W65": -0.62}, "dipole_e_Å": 0.24}, {"state": "the path's start", "is": "a minimum", "energy_eV": 0.05, "lengths_Å": {"W65–Cl71": 4.56, "W60–Cl71": 2.49, "W59–Cl71": 2.6}, "other_bonds_since_the_reactants": "W50–Cl67 formed, and W61–Cl69 parted"}, {"state": "saddle 1", "is": "a saddle", "energy_eV": 0.62, "lengths_Å": {"W65–Cl71": 3.54, "W60–Cl71": 2.49, "W59–Cl71": 3.67}, "angles_deg": {"W60–Cl71–W65": 113, "W59–Cl71–W65": 151}, "imaginary_wavenumber_per_cm": 91, "bonded_neighbours_Å": {"W59": "Cl72 2.55, 10 W at 2.64 to 3.16", "W60": "Cl71 2.49, 10 W at 2.61 to 3.15", "W65": "Cl69 2.31, Cl67 2.36, Cl68 2.43, Cl66 2.44, W61 2.62, W50 2.90, W62 2.95, W49 3.18", "Cl71": "W64 2.43, W60 2.49, W61 2.91"}, "bader_charges_e": {"W59": 0.13, "W60": 0.17, "W65": 1.19, "Cl71": -0.6}, "moments_muB": {"cell": 0.72, "W59": 0.01, "W60": 0.0, "W65": 0.65, "Cl71": 0.01}, "work_function_eV": 4.91, "dipole_e_Å": 0.11, "other_bonds_since_the_reactants": "W50–Cl67 and W61–Cl71 formed, and W61–Cl69 parted"}, {"state": "intermediate 1", "is": "a minimum", "energy_eV": 0.59, "lengths_Å": {"W65–Cl71": 3.3, "W60–Cl71": 2.51, "W59–Cl71": 3.84}, "other_bonds_since_the_reactants": "W50–Cl67 and W61–Cl71 formed, and W61–Cl69 parted"}, {"state": "saddle 2", "is": "a saddle", "energy_eV": 1.04, "lengths_Å": {"W65–Cl71": 2.48, "W60–Cl71": 3.23, "W59–Cl71": 4.85}, "angles_deg": {"W60–Cl71–W65": 129, "W59–Cl71–W65": 142}, "imaginary_wavenumber_per_cm": 70, "bonded_neighbours_Å": {"W59": "Cl72 2.55, 10 W at 2.64 to 3.17", "W60": "10 W at 2.61 to 3.12", "W65": "Cl67 2.39, Cl69 2.39, Cl68 2.41, Cl66 2.45, Cl71 2.48, W61 2.69, W50 2.79, W62 3.01, W49 3.09", "Cl71": "W65 2.48, W61 2.50"}, "bader_charges_e": {"W59": 0.12, "W60": 0.01, "W65": 1.34, "Cl71": -0.58}, "moments_muB": {"cell": 0.81, "W59": 0.01, "W60": 0.0, "W65": 0.69, "Cl71": 0.03}, "work_function_eV": 5.43, "dipole_e_Å": -0.21, "other_bonds_since_the_reactants": "W50–Cl67 and W61–Cl71 formed, and W61–Cl69 and W64–Cl71 parted"}, {"state": "intermediate 2", "is": "a minimum", "energy_eV": 0.61, "lengths_Å": {"W65–Cl71": 3.23, "W60–Cl71": 2.52, "W59–Cl71": 4.68}, "bonded_neighbours_Å": {"W59": "Cl72 2.55, 10 W at 2.65 to 3.20", "W60": "Cl71 2.52, 10 W at 2.67 to 3.14", "W65": "Cl69 2.33, Cl67 2.36, Cl68 2.41, Cl66 2.44, W61 2.63, W50 2.86, W49 3.05, W62 3.07", "Cl71": "W57 2.46, W60 2.52, W61 2.64"}, "bader_charges_e": {"W59": 0.11, "W60": 0.14, "W65": 1.24, "Cl71": -0.61}, "moments_muB": {"cell": 0.84, "W59": 0.01, "W60": 0.0, "W65": 0.69, "Cl71": 0.0}, "work_function_eV": 5.01, "dipole_e_Å": 0.05, "other_bonds_since_the_reactants": "W50–Cl67, W57–Cl71 and W61–Cl71 formed, and W61–Cl69 and W64–Cl71 parted"}, {"state": "the path's end", "is": "a minimum", "energy_eV": 0.98, "lengths_Å": {"W65–Cl71": 2.41, "W60–Cl71": 3.5, "W59–Cl71": 5.29}, "bonded_neighbours_Å": {"W59": "Cl72 2.55, 10 W at 2.65 to 3.16", "W60": "10 W at 2.62 to 3.11", "W65": "Cl69 2.39, Cl71 2.41, Cl68 2.43, Cl66 2.45, Cl67 2.49, W50 2.70, W61 2.76, W62 2.96, W49 3.11", "Cl71": "W65 2.41, W61 2.48"}, "bader_charges_e": {"W59": 0.12, "W60": 0.01, "W65": 1.31, "Cl71": -0.56}, "moments_muB": {"cell": 0.77, "W59": 0.01, "W60": 0.0, "W65": 0.66, "Cl71": 0.04}, "work_function_eV": 5.4, "dipole_e_Å": -0.19, "other_bonds_since_the_reactants": "W50–Cl67, W51–Cl67 and W61–Cl71 formed, and W61–Cl69 and W64–Cl71 parted"}, {"state": "the surface after the step", "is": "a minimum", "bonded_neighbours_Å": {"W59": "10 W at 2.66 to 3.17", "W60": "10 W at 2.65 to 3.17"}, "bader_charges_e": {"W59": -0.03, "W60": 0.01}, "work_function_eV": 4.6, "dipole_e_Å": 0.3}, {"state": "the leaving gas", "is": "a molecule of WCl₅", "lengths_Å": {"W65–Cl71": 2.31}, "bonded_neighbours_Å": {"W65": "Cl69 2.23, Cl68 2.23, Cl66 2.24, Cl67 2.31, Cl71 2.31", "Cl71": "W65 2.31"}, "bader_charges_e": {"W65": 2.25, "Cl71": -0.49}, "moments_muB": {"molecule": 1.0, "W65": 0.74}, "homo_lumo_gap_eV": {"r²SCAN+rVV10": 0.53}}]}, "structures": {"about": "Positions in Å of the reacting groups and the atoms that hold them, with the vacuum along +z. The minima and saddles are r²SCAN+rVV10's. The slab is periodic in its plane, so two bonded atoms may be printed a cell apart.", "the path's start": "W49 3.56 5.20 12.78; W50 2.75 7.79 12.72; W51 1.88 10.32 12.64; W59 -3.58 10.30 12.73; W60 -0.96 2.63 12.63; W61 0.88 5.14 12.62; W62 0.00 7.71 12.73; W64 1.81 2.59 12.62; W65 1.47 6.21 14.86; Cl66 -0.35 7.78 15.20; Cl67 2.85 8.16 15.16; Cl68 3.52 5.02 15.29; Cl69 0.36 4.76 16.24; Cl71 0.38 1.80 14.56", "saddle 1": "W49 3.55 5.22 12.79; W50 2.75 7.80 12.73; W51 1.88 10.33 12.63; W59 -3.60 10.29 12.63; W60 -0.95 2.61 12.63; W61 0.87 5.17 12.69; W62 0.00 7.71 12.74; W64 1.83 2.56 12.63; W65 1.49 6.39 14.92; Cl66 -0.38 7.95 15.16; Cl67 2.91 8.26 15.16; Cl68 3.49 5.06 15.28; Cl69 0.59 5.39 16.80; Cl71 0.50 3.01 14.62", "saddle 2": "W49 3.55 5.22 12.79; W50 2.74 7.78 12.74; W51 1.87 10.32 12.65; W59 -3.59 10.31 12.65; W60 -0.93 2.58 12.57; W61 0.87 5.12 12.67; W62 0.00 7.69 12.73; W64 1.80 2.59 12.62; W65 1.64 6.41 14.90; Cl66 -0.40 7.75 15.14; Cl67 2.85 8.44 15.13; Cl68 3.65 5.13 15.24; Cl69 1.50 6.33 17.29; Cl71 0.44 4.23 14.97", "the path's end": "W49 3.53 5.23 12.81; W50 2.74 7.77 12.68; W51 1.85 10.31 12.72; W59 -3.60 10.31 12.65; W60 -0.92 2.57 12.57; W61 0.86 5.11 12.73; W62 -0.01 7.70 12.69; W64 1.79 2.58 12.60; W65 1.68 6.63 14.88; Cl66 -0.41 7.89 15.11; Cl67 2.69 8.91 14.92; Cl68 3.63 5.25 15.26; Cl69 1.73 6.81 17.26; Cl71 0.30 4.66 15.10"}, "run_times": ["search for an adatom's site with the learned potential PET-MAD and D3(BJ), 2 runs (73 atoms): 491 to 657 s each on 16 vCPUs (AMD EPYC).", "r²SCAN+rVV10 relaxation, with the learned potential PET-MAD choosing the steps, 6 runs (67 to 73 atoms): 101 to 650 s each on 16 vCPUs (AMD EPYC, Intel Xeon).", "r²SCAN+rVV10 single point, with a search for lower electronic states, 6 runs (67 to 73 atoms): 400 to 1,913 s each on 16 vCPUs (AMD EPYC, Intel Xeon).", "r²SCAN+rVV10 relaxations of a molecule in the DFT code, from several shapes and spins (6 atoms): 418 s on 8 vCPUs (AMD EPYC).", "starts for a second search with the learned potential PET-MAD and D3(BJ), 2 runs (73 atoms): 224 to 282 s each on 8 vCPUs (AMD EPYC).", "searches for saddles and their ends with a learned potential, and not DFT, 9 runs (73 atoms): 43 to 146 s each on one shared H100.", "search for the step's paths with the learned potential PET-MAD and D3(BJ), 2 runs (73 atoms): 3,196 to 6,688 s each on 16 vCPUs (AMD EPYC).", "r²SCAN+rVV10 relaxation, with the learned potential PET-MAD choosing the steps, 9 runs (73 atoms): 288 to 1,204 s each on 32 vCPUs (AMD EPYC, AMD EPYC 9755, Intel Xeon).", "r²SCAN+rVV10 single point, with a search for lower electronic states, 15 runs (73 atoms): 352 to 792 s each on 32 vCPUs (AMD EPYC 9755, Intel Xeon).", "r²SCAN+rVV10 search for saddles and their ends in the DFT code, with the learned potential PET-MAD choosing the steps (73 atoms): 27,034 s on 32 vCPUs (Intel Xeon).", "relaxations with the learned potential PET-MAD and D3(BJ) (67 atoms): 184 s on 8 vCPUs (Intel Xeon).", "r²SCAN+rVV10 relaxation of a molecule in the DFT code, with the learned potential PET-MAD choosing the steps, 2 runs (6 atoms): 81 to 461 s each on 8 vCPUs (AMD EPYC, Intel Xeon).", "r²SCAN+rVV10 single point of a molecule in the DFT code, with a search for lower electronic states, 2 runs (6 atoms): 76 to 311 s each on 8 vCPUs (AMD EPYC, Intel Xeon).", "rev-vdW-DF2 single point of a molecule in the DFT code, with a search for lower electronic states (6 atoms): 131 s on 8 vCPUs (Intel Xeon).", "RPBE single point of a molecule in the DFT code, with a search for lower electronic states (6 atoms): 75 s on 8 vCPUs (Intel Xeon).", "rev-vdW-DF2 single point, with a search for lower electronic states, 3 runs (73 atoms): 225 to 376 s each on 32 vCPUs (AMD EPYC 9755, Intel Xeon).", "RPBE single point, with a search for lower electronic states, 3 runs (73 atoms): 268 to 498 s each on 32 vCPUs (AMD EPYC 9755).", "rev-vdW-DF2 single points on 4 structures in the DFT code, with a search for lower electronic states (73 atoms): 1,595 s on 32 vCPUs (AMD EPYC 9755).", "RPBE single points on 4 structures in the DFT code, with a search for lower electronic states (73 atoms): 1,002 s on 32 vCPUs (AMD EPYC 9755).", "r²SCAN+rVV10 force constants by finite differences in the DFT code (67 atoms): 486 s on 16 vCPUs (AMD EPYC).", "r²SCAN+rVV10 force constants by finite differences in the DFT code, 5 runs (73 atoms): 3,576 to 4,152 s each on 32 vCPUs (AMD EPYC 9755, Intel Xeon).", "r²SCAN+rVV10 force constants by finite differences in the DFT code (6 atoms): 632 s on 8 vCPUs (Intel Xeon).", "search for paths from an adatom's other sides with the learned potential PET-MAD and D3(BJ) (73 atoms): 1,770 s on 16 vCPUs (AMD EPYC).", "relaxations with a learned potential, and not DFT (73 atoms): 1 s on one shared H100.", "r²SCAN+rVV10 rough relaxation of a proposed saddle across its mode in the DFT code, with the learned potential PET-MAD choosing the steps, 5 runs (73 atoms): 430 to 840 s each on 32 vCPUs (AMD EPYC 9755).", "r²SCAN+rVV10 rough relaxation of a proposed minimum in the DFT code, with the learned potential PET-MAD choosing the steps (73 atoms): 425 s on 32 vCPUs (AMD EPYC 9755)."]}